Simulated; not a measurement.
{"series": "Core levels after adsorption of TaCl5 on the close-packed faces of bare metals", "what_changes": "the metal", "about": "These values are gathered from the members' own records, and the series may have further members that aren't given here. A pair of members is compared in the methods that have both. The methods disagree on it if two put it in opposite orders, each by more than any stated margin, and it's otherwise too close to tell if one is within that margin. Signs are counted likewise. A percentage is null where the mean size is within the margin. Agreement between methods doesn't show that they're right.", "quantities": [{"quantity": "Ta 4f7/2 binding energy from the Fermi level, in eV", "methods_and_checks": ["Plane-wave PAW DFT in VASP 6.6.1, as the difference of total energies with and without a core hole, corrected on a surface for the hole's periodic images. Each functional takes the same structure, which r²SCAN+rVV10 in our DFT code relaxed, mostly from a learned potential's proposal. Each element's binding energies are tied to one measured line, so the functionals' agreement on their size shows little, and it's their changes between members that test them. The runs have a frozen core, and on our test molecules r²SCAN's 2p shifts of Al, Si, P and S were on average 6 to 7% larger than all-electron PySCF's, by up to 0.6 eV, and some metals' were off by as large a share or more. A small shift whose initial- and final-state parts nearly cancel can be off by a larger one. A member with unlike atoms of an element gives the sort that its note names. Unless the quantity names an element, that atom can be of another element from one member to the next, as the one that binds comes first. Outside metals each face has its own zero, its vacuum level, so a change of binding energy between faces includes that of their potentials, and spectra wouldn't show it as it stands. Members can differ in their site and coverage, and their own records have the known errors."], "members": [{"member": "bare Al(111)", "note": "4f7/2 of Ta in TaCl5, bonded to 5 Cl, and to 4 Al of the surface; its sort is unchecked against measurements", "r²SCAN": 23.97, "RPBE": 23.79, "PBEsol": 23.72}, {"member": "bare Co(0001)", "note": "4f7/2 of Ta in TaCl5, bonded to 5 Cl, and to 3 Co of the surface; its own record has a doubt; its sort is unchecked against measurements", "r²SCAN": 24.01, "RPBE": 23.91, "PBEsol": 23.91}, {"member": "bare Cu(111)", "note": "4f7/2 of Ta in TaCl5, bonded to 5 Cl, and to 2 Cu of the surface; its sort is unchecked against measurements", "r²SCAN": 24.69, "RPBE": 24.41, "PBEsol": 24.36}, {"member": "bare Mo(110)", "note": "4f7/2 of Ta in TaCl5, bonded to 5 Cl, and to 2 Mo of the surface; its sort is unchecked against measurements", "r²SCAN": 23.66, "RPBE": 23.51, "PBEsol": 23.47}, {"member": "bare Ru(0001)", "note": "4f7/2 of Ta in TaCl5, bonded to 5 Cl, and to 3 Ru of the surface; its sort is unchecked against measurements", "r²SCAN": 24.08, "RPBE": 23.86, "PBEsol": 23.79}, {"member": "bare Rh(111)", "note": "4f7/2 of Ta in TaCl5, bonded to 5 Cl, and to 3 Rh of the surface; its sort is unchecked against measurements", "r²SCAN": 24.35, "RPBE": 24.11, "PBEsol": 24.04}, {"member": "bare W(110)", "note": "4f7/2 of Ta in TaCl5, bonded to 5 Cl, and to 3 W of the surface; its own record has a doubt; its sort is unchecked against measurements", "r²SCAN": 23.85, "RPBE": 23.66, "PBEsol": 23.62}, {"member": "bare Ir(111)", "note": "4f7/2 of Ta in TaCl5, bonded to 5 Cl, and to 3 Ir of the surface; its sort is unchecked against measurements", "r²SCAN": 24.45, "RPBE": 24.2, "PBEsol": 24.12}], "agreement": {"margin": 0.1, "all methods": {"on_each_member's_sign": {"agree": 8, "disagree": 0}, "on_each_pair's_order": {"agree": 23, "disagree": 0, "too_close_to_tell": 5}}, "RPBE against r²SCAN": {"on_each_member's_sign": {"agree": 8, "disagree": 0}, "on_each_pair's_order": {"agree": 24, "disagree": 0, "too_close_to_tell": 4}, "mean_difference": -0.201, "mean_absolute_difference_as_percent_of_the_mean_size": 0.8, "mean_absolute_difference_in_changes_between_members_as_percent_of_their_mean_size": 17.3}, "PBEsol against r²SCAN": {"on_each_member's_sign": {"agree": 8, "disagree": 0}, "on_each_pair's_order": {"agree": 23, "disagree": 0, "too_close_to_tell": 5}, "mean_difference": -0.254, "mean_absolute_difference_as_percent_of_the_mean_size": 1.1, "mean_absolute_difference_in_changes_between_members_as_percent_of_their_mean_size": 22.7}}}, {"quantity": "shift from free TaCl5's Ta bonded to 5 Cl, in eV", "methods_and_checks": ["Plane-wave PAW DFT in VASP 6.6.1, as the difference of total energies with and without a core hole, corrected on a surface for the hole's periodic images. Each functional takes the same structure, which r²SCAN+rVV10 in our DFT code relaxed, mostly from a learned potential's proposal. Each element's binding energies are tied to one measured line, so the functionals' agreement on their size shows little, and it's their changes between members that test them. The runs have a frozen core, and on our test molecules r²SCAN's 2p shifts of Al, Si, P and S were on average 6 to 7% larger than all-electron PySCF's, by up to 0.6 eV, and some metals' were off by as large a share or more. A small shift whose initial- and final-state parts nearly cancel can be off by a larger one. A member with unlike atoms of an element gives the sort that its note names. Unless the quantity names an element, that atom can be of another element from one member to the next, as the one that binds comes first. Outside metals each face has its own zero, its vacuum level, so a change of binding energy between faces includes that of their potentials, and spectra wouldn't show it as it stands. Members can differ in their site and coverage, and their own records have the known errors."], "members": [{"member": "bare Al(111)", "note": "4f7/2 of Ta in TaCl5, bonded to 5 Cl, and to 4 Al of the surface; counted from free TaCl5's Ta bonded to 5 Cl; its sort is unchecked against measurements", "r²SCAN": -5.81, "RPBE": -5.55, "PBEsol": -5.43}, {"member": "bare Co(0001)", "note": "4f7/2 of Ta in TaCl5, bonded to 5 Cl, and to 3 Co of the surface; counted from free TaCl5's Ta bonded to 5 Cl; its own record has a doubt; its sort is unchecked against measurements", "r²SCAN": -4.82, "RPBE": -4.61, "PBEsol": -4.24}, {"member": "bare Cu(111)", "note": "4f7/2 of Ta in TaCl5, bonded to 5 Cl, and to 2 Cu of the surface; counted from free TaCl5's Ta bonded to 5 Cl; its sort is unchecked against measurements", "r²SCAN": -4.3, "RPBE": -4.28, "PBEsol": -3.97}, {"member": "bare Mo(110)", "note": "4f7/2 of Ta in TaCl5, bonded to 5 Cl, and to 2 Mo of the surface; counted from free TaCl5's Ta bonded to 5 Cl; its sort is unchecked against measurements", "r²SCAN": -5.55, "RPBE": -5.34, "PBEsol": -5.04}, {"member": "bare Ru(0001)", "note": "4f7/2 of Ta in TaCl5, bonded to 5 Cl, and to 3 Ru of the surface; counted from free TaCl5's Ta bonded to 5 Cl; its sort is unchecked against measurements", "r²SCAN": -4.72, "RPBE": -4.58, "PBEsol": -4.28}, {"member": "bare Rh(111)", "note": "4f7/2 of Ta in TaCl5, bonded to 5 Cl, and to 3 Rh of the surface; counted from free TaCl5's Ta bonded to 5 Cl; its sort is unchecked against measurements", "r²SCAN": -4.36, "RPBE": -4.22, "PBEsol": -3.92}, {"member": "bare W(110)", "note": "4f7/2 of Ta in TaCl5, bonded to 5 Cl, and to 3 W of the surface; counted from free TaCl5's Ta bonded to 5 Cl; its own record has a doubt; its sort is unchecked against measurements", "r²SCAN": -5.08, "RPBE": -4.96, "PBEsol": -4.71}, {"member": "bare Ir(111)", "note": "4f7/2 of Ta in TaCl5, bonded to 5 Cl, and to 3 Ir of the surface; counted from free TaCl5's Ta bonded to 5 Cl; its sort is unchecked against measurements", "r²SCAN": -3.83, "RPBE": -3.75, "PBEsol": -3.48}], "agreement": {"margin": 0.1, "all methods": {"on_each_member's_sign": {"agree": 8, "disagree": 0}, "on_each_pair's_order": {"agree": 26, "disagree": 0, "too_close_to_tell": 2}}, "RPBE against r²SCAN": {"on_each_member's_sign": {"agree": 8, "disagree": 0}, "on_each_pair's_order": {"agree": 26, "disagree": 0, "too_close_to_tell": 2}, "mean_difference": 0.147, "mean_absolute_difference_as_percent_of_the_mean_size": 3.1, "mean_absolute_difference_in_changes_between_members_as_percent_of_their_mean_size": 11.6}, "PBEsol against r²SCAN": {"on_each_member's_sign": {"agree": 8, "disagree": 0}, "on_each_pair's_order": {"agree": 26, "disagree": 0, "too_close_to_tell": 2}, "mean_difference": 0.425, "mean_absolute_difference_as_percent_of_the_mean_size": 8.8, "mean_absolute_difference_in_changes_between_members_as_percent_of_their_mean_size": 12.6}}}, {"quantity": "Cl 2p3/2 binding energy from the Fermi level, in eV", "methods_and_checks": ["Plane-wave PAW DFT in VASP 6.6.1, as the difference of total energies with and without a core hole, corrected on a surface for the hole's periodic images. Each functional takes the same structure, which r²SCAN+rVV10 in our DFT code relaxed, mostly from a learned potential's proposal. Each element's binding energies are tied to one measured line, so the functionals' agreement on their size shows little, and it's their changes between members that test them. The runs have a frozen core, and on our test molecules r²SCAN's 2p shifts of Al, Si, P and S were on average 6 to 7% larger than all-electron PySCF's, by up to 0.6 eV, and some metals' were off by as large a share or more. A small shift whose initial- and final-state parts nearly cancel can be off by a larger one. A member with unlike atoms of an element gives the sort that its note names. Unless the quantity names an element, that atom can be of another element from one member to the next, as the one that binds comes first. Outside metals each face has its own zero, its vacuum level, so a change of binding energy between faces includes that of their potentials, and spectra wouldn't show it as it stands. Members can differ in their site and coverage, and their own records have the known errors."], "members": [{"member": "bare Al(111)", "note": "2p3/2 of Cl in TaCl5, bonded to Ta, and to Al of the surface; the mean of 1 at 198.37 and 2 at 199.05 in r²SCAN; its sort is unchecked against measurements", "r²SCAN": 198.82, "RPBE": 198.85, "PBEsol": 198.9}, {"member": "bare Co(0001)", "note": "2p3/2 of Cl in TaCl5, bonded to Ta, and to 2 Co of the surface; its sort is unchecked against measurements", "r²SCAN": 198.89, "RPBE": 198.9, "PBEsol": 198.93}, {"member": "bare Cu(111)", "note": "2p3/2 of Cl in TaCl5, bonded to Ta, and to Cu of the surface; its sort is unchecked against measurements", "r²SCAN": 198.73, "RPBE": 198.75, "PBEsol": 198.76}, {"member": "bare Mo(110)", "note": "2p3/2 of Cl in TaCl5, bonded to Ta, and to 2 Mo of the surface; its sort is unchecked against measurements", "r²SCAN": 199.16, "RPBE": 199.19, "PBEsol": 199.23}, {"member": "bare Ru(0001)", "note": "2p3/2 of Cl in TaCl5, bonded to Ta, and to 2 Ru of the surface; its sort is unchecked against measurements", "r²SCAN": 198.94, "RPBE": 199.0, "PBEsol": 199.04}, {"member": "bare Rh(111)", "note": "2p3/2 of Cl in TaCl5, bonded to Ta, and to 2 Rh of the surface; its sort is unchecked against measurements", "r²SCAN": 198.71, "RPBE": 198.76, "PBEsol": 198.8}, {"member": "bare W(110)", "note": "2p3/2 of Cl in TaCl5, bonded to Ta, and to 2 W of the surface; its own record has a doubt; its sort is unchecked against measurements", "r²SCAN": 199.12, "RPBE": 199.19, "PBEsol": 199.25}, {"member": "bare Ir(111)", "note": "2p3/2 of Cl in TaCl5, bonded to Ta, and to Ir of the surface; its sort is unchecked against measurements", "r²SCAN": 198.22, "RPBE": 198.31, "PBEsol": 198.35}], "agreement": {"margin": 0.1, "all methods": {"on_each_member's_sign": {"agree": 8, "disagree": 0}, "on_each_pair's_order": {"agree": 22, "disagree": 0, "too_close_to_tell": 6}}, "RPBE against r²SCAN": {"on_each_member's_sign": {"agree": 8, "disagree": 0}, "on_each_pair's_order": {"agree": 22, "disagree": 0, "too_close_to_tell": 6}, "mean_difference": 0.045, "mean_absolute_difference_as_percent_of_the_mean_size": 0.0, "mean_absolute_difference_in_changes_between_members_as_percent_of_their_mean_size": 9.9}, "PBEsol against r²SCAN": {"on_each_member's_sign": {"agree": 8, "disagree": 0}, "on_each_pair's_order": {"agree": 22, "disagree": 0, "too_close_to_tell": 6}, "mean_difference": 0.0838, "mean_absolute_difference_as_percent_of_the_mean_size": 0.0, "mean_absolute_difference_in_changes_between_members_as_percent_of_their_mean_size": 13.4}}}, {"quantity": "shift from free TaCl5's Cl bonded to Ta, in eV", "methods_and_checks": ["Plane-wave PAW DFT in VASP 6.6.1, as the difference of total energies with and without a core hole, corrected on a surface for the hole's periodic images. Each functional takes the same structure, which r²SCAN+rVV10 in our DFT code relaxed, mostly from a learned potential's proposal. Each element's binding energies are tied to one measured line, so the functionals' agreement on their size shows little, and it's their changes between members that test them. The runs have a frozen core, and on our test molecules r²SCAN's 2p shifts of Al, Si, P and S were on average 6 to 7% larger than all-electron PySCF's, by up to 0.6 eV, and some metals' were off by as large a share or more. A small shift whose initial- and final-state parts nearly cancel can be off by a larger one. A member with unlike atoms of an element gives the sort that its note names. Unless the quantity names an element, that atom can be of another element from one member to the next, as the one that binds comes first. Outside metals each face has its own zero, its vacuum level, so a change of binding energy between faces includes that of their potentials, and spectra wouldn't show it as it stands. Members can differ in their site and coverage, and their own records have the known errors."], "members": [{"member": "bare Al(111)", "note": "2p3/2 of Cl in TaCl5, bonded to Ta, and to Al of the surface; the mean of 1 at -3.53 and 2 at -2.85 in r²SCAN; counted from free TaCl5's Cl bonded to Ta (the mean of 5 such atoms, at 205.97 eV in r²SCAN, which lie from 205.54 to 206.26); its sort is unchecked against measurements", "r²SCAN": -3.07, "RPBE": -3.04, "PBEsol": -2.96}, {"member": "bare Co(0001)", "note": "2p3/2 of Cl in TaCl5, bonded to Ta, and to 2 Co of the surface; counted from free TaCl5's Cl bonded to Ta (the mean of 5 such atoms, at 205.97 eV in r²SCAN, which lie from 205.54 to 206.26); its sort is unchecked against measurements", "r²SCAN": -2.06, "RPBE": -2.17, "PBEsol": -1.93}, {"member": "bare Cu(111)", "note": "2p3/2 of Cl in TaCl5, bonded to Ta, and to Cu of the surface; counted from free TaCl5's Cl bonded to Ta (the mean of 5 such atoms, at 205.97 eV in r²SCAN, which lie from 205.54 to 206.26); its sort is unchecked against measurements", "r²SCAN": -2.39, "RPBE": -2.49, "PBEsol": -2.28}, {"member": "bare Mo(110)", "note": "2p3/2 of Cl in TaCl5, bonded to Ta, and to 2 Mo of the surface; counted from free TaCl5's Cl bonded to Ta (the mean of 5 such atoms, at 205.97 eV in r²SCAN, which lie from 205.54 to 206.26); its sort is unchecked against measurements", "r²SCAN": -2.17, "RPBE": -2.22, "PBEsol": -2.0}, {"member": "bare Ru(0001)", "note": "2p3/2 of Cl in TaCl5, bonded to Ta, and to 2 Ru of the surface; counted from free TaCl5's Cl bonded to Ta (the mean of 5 such atoms, at 205.97 eV in r²SCAN, which lie from 205.54 to 206.26); its sort is unchecked against measurements", "r²SCAN": -1.98, "RPBE": -2.0, "PBEsol": -1.75}, {"member": "bare Rh(111)", "note": "2p3/2 of Cl in TaCl5, bonded to Ta, and to 2 Rh of the surface; counted from free TaCl5's Cl bonded to Ta (the mean of 5 such atoms, at 205.97 eV in r²SCAN, which lie from 205.54 to 206.26); its sort is unchecked against measurements", "r²SCAN": -2.12, "RPBE": -2.13, "PBEsol": -1.87}, {"member": "bare W(110)", "note": "2p3/2 of Cl in TaCl5, bonded to Ta, and to 2 W of the surface; counted from free TaCl5's Cl bonded to Ta (the mean of 5 such atoms, at 205.97 eV in r²SCAN, which lie from 205.54 to 206.26); its own record has a doubt; its sort is unchecked against measurements", "r²SCAN": -1.93, "RPBE": -1.98, "PBEsol": -1.8}, {"member": "bare Ir(111)", "note": "2p3/2 of Cl in TaCl5, bonded to Ta, and to Ir of the surface; counted from free TaCl5's Cl bonded to Ta (the mean of 5 such atoms, at 205.97 eV in r²SCAN, which lie from 205.54 to 206.26); its sort is unchecked against measurements", "r²SCAN": -2.19, "RPBE": -2.19, "PBEsol": -1.97}], "agreement": {"margin": 0.1, "all methods": {"on_each_member's_sign": {"agree": 8, "disagree": 0}, "on_each_pair's_order": {"agree": 19, "disagree": 0, "too_close_to_tell": 9}}, "RPBE against r²SCAN": {"on_each_member's_sign": {"agree": 8, "disagree": 0}, "on_each_pair's_order": {"agree": 20, "disagree": 0, "too_close_to_tell": 8}, "mean_difference": -0.0388, "mean_absolute_difference_as_percent_of_the_mean_size": 2.1, "mean_absolute_difference_in_changes_between_members_as_percent_of_their_mean_size": 15.6}, "PBEsol against r²SCAN": {"on_each_member's_sign": {"agree": 8, "disagree": 0}, "on_each_pair's_order": {"agree": 19, "disagree": 0, "too_close_to_tell": 9}, "mean_difference": 0.169, "mean_absolute_difference_as_percent_of_the_mean_size": 7.5, "mean_absolute_difference_in_changes_between_members_as_percent_of_their_mean_size": 18.1}}}, {"quantity": "shift from the substrate's own line, of a surface atom that the species has changed, in eV", "methods_and_checks": ["Plane-wave PAW DFT in VASP 6.6.1, as the difference of total energies with and without a core hole, corrected on a surface for the hole's periodic images. Each functional takes the same structure, which r²SCAN+rVV10 in our DFT code relaxed, mostly from a learned potential's proposal. Each element's binding energies are tied to one measured line, so the functionals' agreement on their size shows little, and it's their changes between members that test them. The runs have a frozen core, and on our test molecules r²SCAN's 2p shifts of Al, Si, P and S were on average 6 to 7% larger than all-electron PySCF's, by up to 0.6 eV, and some metals' were off by as large a share or more. A small shift whose initial- and final-state parts nearly cancel can be off by a larger one. A member with unlike atoms of an element gives the sort that its note names. Unless the quantity names an element, that atom can be of another element from one member to the next, as the one that binds comes first. Outside metals each face has its own zero, its vacuum level, so a change of binding energy between faces includes that of their potentials, and spectra wouldn't show it as it stands. Members can differ in their site and coverage, and their own records have the known errors."], "members": [{"member": "bare Al(111)", "note": "2p3/2 of surface Al bonded to 6 Al, and to Cl and Ta of the species; its sort is unchecked against measurements", "r²SCAN": 0.52, "RPBE": 0.53, "PBEsol": 0.52}, {"member": "bare Co(0001)", "note": "2p3/2 of surface Co bonded to 9 Co, and to Cl and Ta of the species; its own record has a doubt; its sort is unchecked against measurements", "r²SCAN": -0.09, "RPBE": -0.13, "PBEsol": -0.13}, {"member": "bare Cu(111)", "note": "2p3/2 of surface Cu bonded to 9 Cu, and to Cl and Ta of the species; its sort is unchecked against measurements", "r²SCAN": -0.01, "RPBE": -0.03, "PBEsol": -0.02}, {"member": "bare Mo(110)", "note": "3d5/2 of surface Mo bonded to 10 Mo, and to Cl of the species; its sort is unchecked against measurements", "r²SCAN": -0.15, "RPBE": -0.16, "PBEsol": -0.15}, {"member": "bare Ru(0001)", "note": "3d5/2 of surface Ru bonded to 9 Ru, and to Cl and Ta of the species; its sort is unchecked against measurements", "r²SCAN": -0.24, "RPBE": -0.23, "PBEsol": -0.2}, {"member": "bare Rh(111)", "note": "3d5/2 of surface Rh bonded to 9 Rh, and to Cl and Ta of the species; its sort is unchecked against measurements", "r²SCAN": -0.19, "RPBE": -0.21, "PBEsol": -0.21}, {"member": "bare W(110)", "note": "4f7/2 of surface W bonded to 10 W, and to Cl of the species; its own record has a doubt; its sort is unchecked against measurements", "r²SCAN": -0.12, "RPBE": -0.11, "PBEsol": -0.09}, {"member": "bare Ir(111)", "note": "4f7/2 of surface Ir bonded to 9 Ir, and to Cl of the species; its sort is unchecked against measurements", "r²SCAN": -0.2, "RPBE": -0.2, "PBEsol": -0.19}], "agreement": {"margin": 0.1, "all methods": {"on_each_member's_sign": {"agree": 5, "disagree": 0, "too_close_to_tell": 3}, "on_each_pair's_order": {"agree": 12, "disagree": 0, "too_close_to_tell": 16}}, "RPBE against r²SCAN": {"on_each_member's_sign": {"agree": 6, "disagree": 0, "too_close_to_tell": 2}, "on_each_pair's_order": {"agree": 12, "disagree": 0, "too_close_to_tell": 16}, "mean_difference": -0.0075, "mean_absolute_difference_as_percent_of_the_mean_size": 7.9, "mean_absolute_difference_in_changes_between_members_as_percent_of_their_mean_size": 9.1}, "PBEsol against r²SCAN": {"on_each_member's_sign": {"agree": 5, "disagree": 0, "too_close_to_tell": 3}, "on_each_pair's_order": {"agree": 12, "disagree": 0, "too_close_to_tell": 16}, "mean_difference": 0.00125, "mean_absolute_difference_as_percent_of_the_mean_size": 9.9, "mean_absolute_difference_in_changes_between_members_as_percent_of_their_mean_size": 13.2}}}]}